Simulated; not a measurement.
{"molecule": "RuF2Cl2", "what": "The cross section and rate for the ionisation of dichlorodifluororuthenium by electrons, with its polarisability, in the gas", "formula": "Cl2F2Ru", "about": "Each species is calculated as one molecule in vacuum, in its lowest form found. Molecules are chosen to fill series, and some have never been made.", "series": ["The ions of MF2Cl2, in the gas", "The ions of RuCl2X2, in the gas", "The ions of RuFₙCl2, in the gas", "The ions of RuF₄₋ₙClₙ, in the gas", "The ions of RuF2Clₙ, in the gas"], "method": {"structure": "The lowest form found of the neutral, a triplet, from starts that the learned potential OrbMol-v2 proposed. It was relaxed in ωB97X-D3(BJ), in PySCF.", "cross_section": "The binary-encounter-Bethe (BEB) model of Kim and Rudd (Phys. Rev. A 50, 3954), a formula with no fitted constant, on the binding and kinetic energies of Hartree–Fock orbitals from PySCF 2.15.1. Those are in def2-TZVP. The level with the largest share (87%) of the orbital that ωB97X-D3(BJ)'s ion lacks is moved to ωB97M-V's vertical ionisation energy, as is any that lies above that, and the others keep Hartree–Fock's energies, which are often too deep. The rates depend strongly on those levels, so they're rougher than the peak. It's the total over all the ions that a collision gives, but leaves out excitation followed by autoionisation. Orbitals of like energies are listed together. Atoms beyond Ne have that basis uncontracted, and SBKJC core potentials, after Huo and Kim (Chem. Phys. Lett. 319, 576). Ionisation from those cores is left out.", "on_G₀W₀'s_levels": "The same sum, on ωB97X-D3(BJ)'s orbitals in that basis, with their binding energies from PySCF's G₀W₀ (density-fitted, by analytic continuation), and with no level moved. Each estimates a band of the photoelectron spectrum, without spin–orbit coupling, though beyond about 20 eV a real band often breaks up into satellites. Levels that DFT puts deeper than 40 eV only keep DFT's energies, and are marked so. A level's make-up is Löwdin's, in the free atoms' orbitals. Each spin has levels of its own, which only roughly stand for the ion's multiplets.", "dipole_and_polarisability": "ωB97M-V without its VV10 term, in PySCF, with all electrons in x2c-TZVPPall and diffuse functions. The polarisability is the electronic part alone, from the dipole in small static fields."}, "checks_against_measurements": ["On 1 measured peak cross section of a transition metal's compound, BEB on Hartree–Fock's levels is off by 0.30 Å² (2.0%), but that is too few to judge. BEB on G₀W₀'s levels is off by 9.7%.", "The rates, and the cross sections away from the peak, aren't checked.", "On 23 measured first photoelectron bands of transition metals' compounds (mostly closed shells), G₀W₀ is off by a mean of 0.25 eV (2.6%) and at most 0.7 eV, which passes the limit of 5% that was set beforehand. Their deeper levels aren't checked.", "On 16 measured polarisabilities (of hydrides, halides, three metallocenes and OsO4), ωB97M-V is off by a mean of 0.31 Å³ (3.6%), which passes the limit of 6% that was set beforehand, as do its trends. It had no case like this one, so this counts as unchecked."], "doubts": ["Some of these results are doubtful; see the notes after them."], "vertical_ionisation_energy_eV": {"ωB97M-V": 10.63, "PBE0-D3(BJ)": 10.31, "r²SCAN-D4": 9.88, "B2GP-PLYP-D3(BJ)": 10.3, "CCSD(T)": 10.34}, "Hartree–Fock_orbitals_[binding_eV,kinetic_eV,electrons]": [[12.6, 46.7, 1, "moved to the ionisation energy"], [12.9, 36.9, 1], [13.3, 30.4, 2], [13.3, 38.6, 1], [13.4, 25.6, 2], [13.8, 28.1, 1], [14.2, 32.5, 1], [15.9, 28.6, 1], [15.9, 86.0, 2], [16.0, 31.8, 1], [16.8, 49.8, 1], [16.8, 63.1, 1], [17.2, 82.3, 3], [17.7, 69.6, 2], [17.9, 74.6, 2], [18.3, 81.9, 1], [18.7, 68.9, 1], [19.7, 78.5, 1], [20.3, 78.1, 1], [21.1, 70.8, 2], [29.9, 16.4, 2], [30.7, 16.3, 2], [42.2, 106.8, 3], [43.0, 105.1, 1], [63.0, 60.6, 3], [68.4, 60.5, 3], [91.1, 37.7, 1], [95.5, 37.5, 1], [715.4, 1013.4, 4]], "BEB_cross_section_Å²": {"12 eV": 0.0619, "15 eV": 0.609, "20 eV": 2.61, "30 eV": 6.26, "50 eV": 9.77, "70 eV": 10.9, "100 eV": 11.1, "200 eV": 9.5, "500 eV": 5.93, "1000 eV": 3.69}, "its_peak": {"eV": 92, "Å²": 11.2}, "BEB_rate_coefficient_for_Maxwellian_electrons_m³_per_s": {"kT = 2 eV": {"value": 9e-17, "with_the_methods'_highest_and_lowest_ionisation_energies": [9e-17, 1.1e-16]}, "kT = 3 eV": {"value": 1.1e-15, "with_the_methods'_highest_and_lowest_ionisation_energies": [1.1e-15, 1.2e-15]}, "kT = 5 eV": {"value": 9.2e-15, "with_the_methods'_highest_and_lowest_ionisation_energies": [9.2e-15, 9.6e-15]}, "kT = 10 eV": {"value": 6e-14, "with_the_methods'_highest_and_lowest_ionisation_energies": [6e-14, 6.1e-14]}}, "on_G₀W₀'s_levels": {"G₀W₀_levels_[binding_eV,kinetic_eV,electrons,make-up]": [[10.5, 53.9, 1, "53% Cl 3p, 44% Ru 4d"], [11.1, 49.4, 1, "62% Cl 3p, 35% Ru 4d"], [11.1, 69.0, 1, "39% Ru 4d, 38% Cl 3p"], [11.4, 54.3, 1, "60% Cl 3p, 29% Ru 4d"], [12.2, 36.8, 1, "81% Cl 3p"], [12.3, 26.7, 2, "96% Cl 3p"], [12.5, 34.4, 1, "83% Cl 3p"], [13.0, 68.0, 1, "45% F 2p, 35% Cl 3p"], [13.2, 54.6, 1, "53% Cl 3p, 34% F 2p"], [14.1, 30.9, 2, "79% Cl 3p"], [14.4, 65.3, 1, "64% F 2p, 23% Cl 3p"], [14.6, 55.8, 1, "44% Ru 4d, 29% F 2p"], [14.6, 73.0, 1, "83% F 2p"], [14.7, 44.1, 1, "50% Cl 3p, 34% Ru 4d"], [14.8, 59.8, 1, "39% F 2p, 33% Ru 4d"], [15.0, 49.5, 1, "47% Cl 3p, 25% Ru 4d"], [15.1, 84.7, 2, "94% F 2p"], [15.5, 71.1, 3, "66% F 2p, 25% Ru 4d"], [15.8, 72.2, 1, "70% F 2p, 24% Ru 4d"], [16.9, 66.8, 1, "50% Ru 4d, 44% F 2p"], [17.0, 70.7, 1, "49% F 2p, 46% Ru 4d"], [17.2, 79.3, 1, "70% F 2p, 24% Ru 4d"], [17.6, 79.6, 1, "68% F 2p, 25% Ru 4d"], [25.6, 16.5, 4, "91% Cl 3s"], [35.9, 108.4, 3, "95% F 2s"], [36.5, 106.4, 1, "89% F 2s"], [56.6, 60.5, 3, "98% Ru 4p", "DFT's"], [58.0, 60.7, 2, "99% Ru 4p", "DFT's"], [59.1, 60.5, 1, "98% Ru 4p", "DFT's"], [81.0, 37.7, 2, "98% Ru 4s", "DFT's"], [674.2, 1012.9, 4, "100% F 1s", "DFT's"]], "BEB_cross_section_Å²": {"12 eV": 0.145, "15 eV": 1.21, "20 eV": 4.15, "30 eV": 8.44, "50 eV": 12.3, "70 eV": 13.5, "100 eV": 13.6, "200 eV": 11.4, "500 eV": 7.03, "1000 eV": 4.35}, "its_peak": {"eV": 86, "Å²": 13.7}, "BEB_rate_coefficient_for_Maxwellian_electrons_m³_per_s": {"kT = 2 eV": 1.8e-16, "kT = 3 eV": 1.8e-15, "kT = 5 eV": 1.4e-14, "kT = 10 eV": 8.3e-14}, "agreement": "Its first level, at 10.53 eV, is 1% below ωB97M-V's vertical ionisation energy without its spin–orbit shift. Its peak is 23% above that on Hartree–Fock's levels, and its rate at kT = 3 eV is 74% above theirs."}, "in_ωB97M-V": {"dipole_moment_D": 1.22, "mean_polarisability_Å³": 10.3}, "atoms_in_ωB97X-D3(BJ)_Å": "Ru 0.000 0.000 0.000; F 0.278 1.595 0.866; F -0.533 -1.750 -0.161; Cl -1.037 0.785 -1.740; Cl 1.982 -0.212 -0.863", "notes_on_the_results": {"doubts": ["The methods disagree on the spin of RuF2Cl2: the quintet is lower in PBE0-D3(BJ), r²SCAN-D4 and B2GP-PLYP-D3(BJ), by up to 0.23 eV. The relaxed RuF2Cl2 is taken as the triplet in every method.", "The singlet of RuF2Cl2 lies too close to its triplet to be sure of its spin."]}, "run_times": ["ωB97X-D3(BJ) relaxations of a neutral species, with its vibrations, and its single points in four functionals and with spin–orbit coupling, and its ions at that structure, its Hartree–Fock orbitals and its dipole in small fields, in PySCF (5 atoms): 2,339 s on 4 vCPUs (AMD EPYC).", "ωB97X-D3(BJ) single points of a neutral and its cation, with the neutral's Hartree–Fock orbitals and G0W0 levels, in PySCF (5 atoms): 139 s on 4 vCPUs (Intel Xeon)."]}